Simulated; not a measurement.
{"formula": "Ba2Au2SbAs", "space_group": "P-6m2", "property": "Bader charges", "method": {"name": "r²SCAN+rVV10, with Bader's analysis of the density", "program": "our DFT code", "known_error": "In our tests on over 100 crystals, our DFT code's and VASP's mean charges of an element differed by 0.01 e in the median, and by about 0.3 e at most, in perchlorates, where our DFT code's match a calculation with all the electrons."}, "notes": ["Sites are numbered by element in the order of the structure's list, and are given only where an element's atoms differ by 0.05 e or more.", "A Bader charge is not an oxidation state: in a salt it's usually smaller, and in an alloy it also counts how the atoms share the space.", "Our own script averages the atoms' charges, and gives any maximum of the density on a bond between two like atoms of a non-metal or metalloid to those atoms.", "Electrons between the atoms, as in an electride, count as an atom's unless the density has a maximum there.", "The values leave out spin–orbit coupling."], "caution": "The crystal's structure or ground state is in some doubt; see the notes after the results.", "structure": {"cell": {"a": 4.67, "c": 9.172}, "sites": [["Ba", "2g", 0, 0, 0.24], ["Au", "1c", "1/3", "2/3", 0], ["Au", "1f", "2/3", "1/3", 0.5], ["Sb", "1d", "1/3", "2/3", 0.5], ["As", "1e", "2/3", "1/3", 0]], "relaxed_in": "r²SCAN+rVV10", "starting_structure": "a calculated one from the Open Quantum Materials Database"}, "values": {"mean_charges_e": {"Ba": 1.36, "Au": -0.73, "Sb": -0.49, "As": -0.78}, "charges_of_unlike_sites_e": {"Au1": -0.62, "Au2": -0.83}, "mean_basin_volumes_Å3": {"Ba": 26.8, "Au": 29.0, "Sb": 32.7, "As": 29.0}}, "ground_state": {"method": "r²SCAN+rVV10", "program": "our DFT code", "energy_above_hull_meV_per_atom": 14, "magnetic_order": "none"}, "notes_on_the_results": {"notes": ["The remaining notes are on the crystal's structure and ground state.", "The ground state's bands, in r²SCAN+rVV10, touch or overlap only slightly, and that functional can close a real gap."]}, "run_times": {"this_property": ["Our DFT code, r²SCAN+rVV10 single point with Bader charges (6 atoms, 726 k-points): 31 s on 4 vCPUs (AMD EPYC)."]}}